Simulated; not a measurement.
{"formula": "Ti3O3N2", "space_group": "Cmcm", "property": "shifts of the vibrations at Γ with pressure", "method": {"name": "harmonic modes at Γ, from force constants by perturbation theory in r²SCAN, in cells with 2% less and more volume, with the shape and atoms relaxed", "program": "The DFT code, with our own scripts for the modes and their slopes", "known_error": "In our tests on 14 insulators without moments, half of 62 measured slopes, all under 10 cm⁻¹ per GPa, were met within 0.4, and nine in ten within 1.1."}, "notes": ["A Grüneisen parameter is −d ln ν/d ln V, and a slope is that times the frequency over the bulk modulus, both at zero pressure and 0 K.", "In our tests, two codes' Grüneisen parameters differed by up to 0.15 for lines above 170 cm⁻¹, and mostly by up to 0.4 for those from 90 to 150, and none under 90 was compared. For a line near 90 cm⁻¹ that pressure softens fast, they were −5.9 and −4.4.", "Polar modes are taken at their transverse frequencies.", "The remaining notes are on the crystal's structure and ground state.", "The gap in r²SCAN is typically 20 to 30% too narrow, by our tests."], "structure": {"cell": {"a": 3.814, "b": 9.749, "c": 9.833}, "sites": [["Ti", "4c", 0, 0.1992, 0.25], ["Ti", "8f", 0, 0.1433, 0.5528], ["O", "4c", 0, 0.7511, 0.25], ["O", "8f", 0, 0.0449, 0.118], ["N", "8f", 0, 0.3071, 0.0772]], "relaxed_in": "r²SCAN", "starting_structure": "a calculated one from the Materials Project"}, "values": {"highest_mode_slope_cm-1_per_GPa": 4.9, "highest_mode_gruneisen_parameter": 1.27, "least_gruneisen_parameter_of_modes_from_50_cm-1": -2.0, "modes": [{"frequency_cm-1": 128, "symmetry": "B1u", "allowed_in": "infrared", "gruneisen_parameter": 3.6, "slope_cm-1_per_GPa": 2.4, "kinetic_energy_and_motion": "Ti 72%, N 15%"}, {"frequency_cm-1": 140, "symmetry": "B1g", "allowed_in": "Raman", "gruneisen_parameter": 3.5, "slope_cm-1_per_GPa": 2.5, "kinetic_energy_and_motion": "Ti 83%, O 16%"}, {"frequency_cm-1": 142, "symmetry": "Au", "allowed_in": "neither Raman nor infrared", "gruneisen_parameter": 0.8, "slope_cm-1_per_GPa": 0.6, "kinetic_energy_and_motion": "Ti 69%, O 26%"}, {"frequency_cm-1": 163, "symmetry": "B2g", "allowed_in": "Raman", "gruneisen_parameter": -2.0, "slope_cm-1_per_GPa": -1.7, "kinetic_energy_and_motion": "O 87%"}, {"frequency_cm-1": 171, "symmetry": "B3u", "allowed_in": "infrared", "gruneisen_parameter": 4.28, "slope_cm-1_per_GPa": 3.8, "kinetic_energy_and_motion": "Ti 99%"}, {"frequency_cm-1": 172, "symmetry": "Ag", "allowed_in": "Raman", "gruneisen_parameter": 1.55, "slope_cm-1_per_GPa": 1.4, "kinetic_energy_and_motion": "Ti 78%, O 18%"}, {"frequency_cm-1": 177, "symmetry": "B3g", "allowed_in": "Raman", "gruneisen_parameter": 3.25, "slope_cm-1_per_GPa": 3.0, "kinetic_energy_and_motion": "Ti 95%"}, {"frequency_cm-1": 198, "symmetry": "B1g", "allowed_in": "Raman", "gruneisen_parameter": 0.0, "slope_cm-1_per_GPa": 0.0, "kinetic_energy_and_motion": "Ti 53%, O 46%"}, {"frequency_cm-1": 235, "symmetry": "B2g", "allowed_in": "Raman", "gruneisen_parameter": 0.75, "slope_cm-1_per_GPa": 0.9, "kinetic_energy_and_motion": "Ti 87%"}, {"frequency_cm-1": 238, "symmetry": "Ag", "allowed_in": "Raman", "gruneisen_parameter": 2.57, "slope_cm-1_per_GPa": 3.1, "kinetic_energy_and_motion": "Ti 91%"}, {"frequency_cm-1": 247, "symmetry": "B1g", "allowed_in": "Raman", "gruneisen_parameter": 0.51, "slope_cm-1_per_GPa": 0.7, "kinetic_energy_and_motion": "Ti 58%, O 41%"}, {"frequency_cm-1": 247, "symmetry": "B2u", "allowed_in": "infrared", "gruneisen_parameter": 2.75, "slope_cm-1_per_GPa": 3.5, "kinetic_energy_and_motion": "Ti 81%"}, {"frequency_cm-1": 257, "symmetry": "B1u", "allowed_in": "infrared", "gruneisen_parameter": 4.22, "slope_cm-1_per_GPa": 5.6, "kinetic_energy_and_motion": "Ti 51%, O 31%, N 18%; stretches Ti–O and Ti–N"}, {"frequency_cm-1": 264, "symmetry": "Au", "allowed_in": "neither Raman nor infrared", "gruneisen_parameter": -0.98, "slope_cm-1_per_GPa": -1.3, "kinetic_energy_and_motion": "O 74%, Ti 25%"}, {"frequency_cm-1": 267, "symmetry": "B2u", "allowed_in": "infrared", "gruneisen_parameter": 1.21, "slope_cm-1_per_GPa": 1.7, "kinetic_energy_and_motion": "Ti 49%, O 40%"}, {"frequency_cm-1": 270, "symmetry": "B3g", "allowed_in": "Raman", "gruneisen_parameter": 1.75, "slope_cm-1_per_GPa": 2.4, "kinetic_energy_and_motion": "Ti 57%, O 30%"}, {"frequency_cm-1": 282, "symmetry": "B3u", "allowed_in": "infrared", "gruneisen_parameter": -0.78, "slope_cm-1_per_GPa": -1.1, "kinetic_energy_and_motion": "O 84%, Ti 16%"}, {"frequency_cm-1": 310, "symmetry": "Ag", "allowed_in": "Raman", "gruneisen_parameter": 1.51, "slope_cm-1_per_GPa": 2.4, "kinetic_energy_and_motion": "O 71%, Ti 25%"}, {"frequency_cm-1": 321, "symmetry": "B2u", "allowed_in": "infrared", "gruneisen_parameter": 2.04, "slope_cm-1_per_GPa": 3.4, "kinetic_energy_and_motion": "O 51%, Ti 38%"}, {"frequency_cm-1": 330, "symmetry": "B1u", "allowed_in": "infrared", "gruneisen_parameter": 2.51, "slope_cm-1_per_GPa": 4.2, "kinetic_energy_and_motion": "O 54%, Ti 37%; stretches Ti–O"}, {"frequency_cm-1": 342, "symmetry": "B1u", "allowed_in": "infrared", "gruneisen_parameter": 1.2, "slope_cm-1_per_GPa": 2.1, "kinetic_energy_and_motion": "O 48%, N 30%, Ti 22%; stretches Ti–O"}, {"frequency_cm-1": 379, "symmetry": "B3g", "allowed_in": "Raman", "gruneisen_parameter": 1.19, "slope_cm-1_per_GPa": 2.3, "kinetic_energy_and_motion": "Ti 87%"}, {"frequency_cm-1": 410, "symmetry": "B3u", "allowed_in": "infrared", "gruneisen_parameter": 3.3, "slope_cm-1_per_GPa": 7.0, "kinetic_energy_and_motion": "O 40%, N 40%, Ti 20%; stretches Ti–N and Ti–O"}, {"frequency_cm-1": 424, "symmetry": "Ag", "allowed_in": "Raman", "gruneisen_parameter": 1.45, "slope_cm-1_per_GPa": 3.1, "kinetic_energy_and_motion": "Ti 60%, O 34%"}, {"frequency_cm-1": 428, "symmetry": "B3g", "allowed_in": "Raman", "gruneisen_parameter": 1.07, "slope_cm-1_per_GPa": 2.3, "kinetic_energy_and_motion": "O 66%, N 25%; stretches Ti–O"}, {"frequency_cm-1": 436, "symmetry": "B2u", "allowed_in": "infrared", "gruneisen_parameter": 0.6, "slope_cm-1_per_GPa": 1.3, "kinetic_energy_and_motion": "O 35%, Ti 33%, N 33%"}, {"frequency_cm-1": 460, "symmetry": "B1g", "allowed_in": "Raman", "gruneisen_parameter": 2.78, "slope_cm-1_per_GPa": 6.6, "kinetic_energy_and_motion": "O 71%, N 24%; stretches Ti–O"}, {"frequency_cm-1": 496, "symmetry": "Ag", "allowed_in": "Raman", "gruneisen_parameter": 1.11, "slope_cm-1_per_GPa": 2.8, "kinetic_energy_and_motion": "N 55%, Ti 29%, O 16%; stretches Ti–N"}, {"frequency_cm-1": 497, "symmetry": "B2u", "allowed_in": "infrared", "gruneisen_parameter": 2.15, "slope_cm-1_per_GPa": 5.5, "kinetic_energy_and_motion": "O 48%, N 43%; stretches Ti–O"}, {"frequency_cm-1": 499, "symmetry": "B3g", "allowed_in": "Raman", "gruneisen_parameter": 1.27, "slope_cm-1_per_GPa": 3.2, "kinetic_energy_and_motion": "O 54%, N 27%, Ti 19%; stretches Ti–O"}, {"frequency_cm-1": 501, "symmetry": "B1u", "allowed_in": "infrared", "gruneisen_parameter": 1.48, "slope_cm-1_per_GPa": 3.8, "kinetic_energy_and_motion": "O 49%, Ti 45%; stretches Ti–O"}, {"frequency_cm-1": 510, "symmetry": "Au", "allowed_in": "neither Raman nor infrared", "gruneisen_parameter": 1.98, "slope_cm-1_per_GPa": 5.2, "kinetic_energy_and_motion": "N 93%; stretches Ti–N"}, {"frequency_cm-1": 544, "symmetry": "B3g", "allowed_in": "Raman", "gruneisen_parameter": 0.6, "slope_cm-1_per_GPa": 1.7, "kinetic_energy_and_motion": "N 46%, O 45%"}, {"frequency_cm-1": 556, "symmetry": "B1u", "allowed_in": "infrared", "gruneisen_parameter": 0.88, "slope_cm-1_per_GPa": 2.5, "kinetic_energy_and_motion": "N 69%, O 25%; stretches Ti–N"}, {"frequency_cm-1": 558, "symmetry": "Ag", "allowed_in": "Raman", "gruneisen_parameter": 0.8, "slope_cm-1_per_GPa": 2.3, "kinetic_energy_and_motion": "N 73%, O 25%; stretches Ti–N"}, {"frequency_cm-1": 590, "symmetry": "Ag", "allowed_in": "Raman", "gruneisen_parameter": 0.55, "slope_cm-1_per_GPa": 1.7, "kinetic_energy_and_motion": "O 57%, N 28%; stretches Ti–O"}, {"frequency_cm-1": 598, "symmetry": "B3g", "allowed_in": "Raman", "gruneisen_parameter": 1.04, "slope_cm-1_per_GPa": 3.2, "kinetic_energy_and_motion": "N 51%, O 43%; stretches Ti–N and Ti–O"}, {"frequency_cm-1": 608, "symmetry": "B3u", "allowed_in": "infrared", "gruneisen_parameter": 1.58, "slope_cm-1_per_GPa": 4.9, "kinetic_energy_and_motion": "O 53%, N 46%; stretches Ti–O and Ti–N"}, {"frequency_cm-1": 625, "symmetry": "B2g", "allowed_in": "Raman", "gruneisen_parameter": 1.38, "slope_cm-1_per_GPa": 4.4, "kinetic_energy_and_motion": "N 99%; stretches Ti–N"}, {"frequency_cm-1": 667, "symmetry": "B1g", "allowed_in": "Raman", "gruneisen_parameter": 1.31, "slope_cm-1_per_GPa": 4.5, "kinetic_energy_and_motion": "N 75%, O 25%; stretches Ti–N"}, {"frequency_cm-1": 669, "symmetry": "B1u", "allowed_in": "infrared", "gruneisen_parameter": 0.95, "slope_cm-1_per_GPa": 3.2, "kinetic_energy_and_motion": "O 57%, N 41%; stretches Ti–O"}, {"frequency_cm-1": 682, "symmetry": "B2u", "allowed_in": "infrared", "gruneisen_parameter": 0.54, "slope_cm-1_per_GPa": 1.9, "kinetic_energy_and_motion": "O 53%, N 36%; stretches Ti–O and Ti–N"}, {"frequency_cm-1": 735, "symmetry": "B2u", "allowed_in": "infrared", "gruneisen_parameter": 1.09, "slope_cm-1_per_GPa": 4.1, "kinetic_energy_and_motion": "N 48%, O 39%; stretches Ti–O and Ti–N"}, {"frequency_cm-1": 736, "symmetry": "Ag", "allowed_in": "Raman", "gruneisen_parameter": 1.34, "slope_cm-1_per_GPa": 5.1, "kinetic_energy_and_motion": "O 70%, N 29%; stretches Ti–O"}, {"frequency_cm-1": 742, "symmetry": "B3g", "allowed_in": "Raman", "gruneisen_parameter": 1.27, "slope_cm-1_per_GPa": 4.9, "kinetic_energy_and_motion": "O 49%, N 33%, Ti 18%; stretches Ti–O"}], "bulk_modulus_GPa": 195, "percent_change_of_axes_for_1_percent_of_volume": {"a": 0.19, "b": 0.43, "c": 0.39}}, "ground_state": {"method": "r²SCAN", "program": "dft", "energy_above_hull_meV_per_atom": 14, "magnetic_order": "none"}, "notes_on_the_results": {"notes": ["A separate calculation of its harmonic spectrum, by frozen waves, found no imaginary mode at its own wavevectors."]}, "run_times": {"this_property": ["r²SCAN relaxation in a fixed cell, 6 runs (16 atoms, 240 k-points): from 10 s (2 steps) to 20 s (6 steps) on 16 vCPUs, summing to 92 s.", "r²SCAN DFPT Γ-point phonons with their ground state, 3 runs (16 atoms, 80 k-points): 23 to 27 s each on 16 vCPUs, summing to 74 s.", "Together these used 44 vCPU-minutes."]}}